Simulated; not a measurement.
{"formula": "BiSb3Te6", "space_group": "P2_1/m", "property": "spin–orbit splittings at the band edges", "method": {"name": "r²SCAN with spin–orbit coupling", "program": "dft", "known_error": "In our tests on 11 semiconductors with no atom heavier than tellurium, r²SCAN's split-off energies were typically 5% under the measured ones (in Carrier and Wei, arXiv:cond-mat/0403409), while its gaps are usually too narrow, and its spin splittings have had only one test against measurement (Sakano et al., arXiv:1205.3005)."}, "notes": ["The bands, and so the gap, were made self-consistent with spin–orbit coupling, with no atom moved.", "The remaining notes are on the crystal's structure and ground state.", "Without spin–orbit coupling, the gap in r²SCAN+rVV10 of a compound of Pb, Bi or Po can be far wider than the real one, as it is in PbTe and Bi₂Te₃.", "With spin–orbit coupling a gap in r²SCAN+rVV10 is usually too narrow, so it needn't be nearer the real one than the gap without."], "values": {"r²SCAN_gap_without_the_coupling_eV": 0.43, "r²SCAN_gap_with_the_coupling_eV": 0.0}, "measured": ["Measured on Bi(SbTe2)3 (alloy, R-3m): band gap 0.17 eV (FTIR absorption edge)."], "structure": {"cell": {"a": 12.607, "b": 4.279, "c": 13.454, "beta": 106.85}, "sites": [["Bi", "2e", 0.1698, 0.25, 0.4765], ["Sb", "2e", 0.3565, 0.25, 0.9419], ["Sb", "2e", 0.5819, 0.25, 0.6393], ["Sb", "2e", 0.9349, 0.25, 0.1613], ["Te", "2e", 0.1313, 0.25, 0.9904], ["Te", "2e", 0.2493, 0.25, 0.2864], ["Te", "2e", 0.5726, 0.25, 0.8914], ["Te", "2e", 0.6163, 0.25, 0.4386], ["Te", "2e", 0.7408, 0.25, 0.226], ["Te", "2e", 0.9927, 0.25, 0.6297]], "relaxed_in": "r²SCAN+rVV10", "starting_structure": "a calculated one from the Alexandria database"}, "ground_state": {"method": "r²SCAN+rVV10", "program": "dft", "energy_above_hull_meV_per_atom": 38, "magnetic_order": "none"}, "notes_on_the_results": {"notes": ["With the coupling any gap is under 0.05 eV in this functional, so there are no band edges to tell of.", "HSE06 with the coupling keeps a gap, of 0.18 eV.", "The remaining notes are on the crystal's structure and ground state.", "The crystal lies 38 meV per atom above another structure of this formula, one from the Materials Project in space group Cm."]}, "run_times": {"this_property": ["r²SCAN single point (20 atoms, 18 k-points): 16 s on 4 vCPUs (AMD EPYC).", "r²SCAN single point (20 atoms, 56 k-points): 16 s on 16 vCPUs (AMD EPYC).", "r²SCAN single point with band energies, 5 runs (20 atoms, 36 k-points): from 13 s (bands at 11 k-points) to 41 s (bands at 80 k-points) on 16 vCPUs (AMD EPYC), summing to 1.9 min.", "r²SCAN+SOC single point with band energies (20 atoms, 24 k-points, with a search for the band edges over many further k-points): 39 s on 16 vCPUs (AMD EPYC).", "Together these used 47 vCPU-minutes."]}}